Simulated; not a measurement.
{"formula": "Bi12PtCl12", "space_group": "P1", "property": "electric field gradients and quadrupole couplings", "method": {"name": "r²SCAN+rVV10", "program": "dft", "known_error": "In our tests on 74 crystals, 83 quadrupole couplings of various elements lay typically 10% from the measured ones, and within 25% four times in five, though small ones can be far off."}, "notes": ["The gradients are for atoms at rest. Vzz is the tensor's principal value of largest size. A coupling is the size of eQVzz/h, for the isotope's tabulated quadrupole moment Q (Stone, IAEA, INDC(NDS)-0833, 2021, and for Bi arXiv:2503.19488). A site's number counts its element's sites in the structure's order. The gradients are calculated with harder PAW data than usual, which can change the gradients at elements other than Bi by about a tenth.", "Spin–orbit coupling is left out, which can move the gradients at and beside Bi and Pt. In our tests it moved some heavy elements' by next to nothing, and Bi's in Bi₂Se₃ by over half.", "The remaining notes are on the crystal's structure and ground state.", "Without spin–orbit coupling, the gap in r²SCAN+rVV10 of a compound of Pb, Bi or Po can be far wider than the real one, as it is in PbTe and Bi₂Te₃.", "With spin–orbit coupling a gap in r²SCAN+rVV10 is usually too narrow, so it needn't be nearer the real one than the gap without."], "caution": "Some of these results are doubtful; see the notes after them.", "values": {"sites": {"Bi1": {"Vzz_1e21_V_per_m2": -45.5, "asymmetry": 0.34, "Vzz_axis": "at 57° to its shortest bond (to Bi)", "isotope": "209Bi", "quadrupole_coupling_size_MHz": 464, "highest_NQR_line_MHz": 76.6}, "Bi2": {"Vzz_1e21_V_per_m2": -78.4, "asymmetry": 0.54, "Vzz_axis": "at 21° to its shortest bond (to Bi)", "isotope": "209Bi", "quadrupole_coupling_size_MHz": 800, "highest_NQR_line_MHz": 130}, "Bi3": {"Vzz_1e21_V_per_m2": -185, "asymmetry": 0.01, "Vzz_axis": "towards a neighbouring Pt", "isotope": "209Bi", "quadrupole_coupling_size_MHz": 1892, "highest_NQR_line_MHz": 315}, "Bi4": {"Vzz_1e21_V_per_m2": -41.4, "asymmetry": 0.78, "Vzz_axis": "at 52° to its shortest bond (to Bi)", "isotope": "209Bi", "quadrupole_coupling_size_MHz": 423, "highest_NQR_line_MHz": 66.8}, "Bi5": {"Vzz_1e21_V_per_m2": -185, "asymmetry": 0.02, "Vzz_axis": "towards a neighbouring Pt", "isotope": "209Bi", "quadrupole_coupling_size_MHz": 1888, "highest_NQR_line_MHz": 315}, "Bi6": {"Vzz_1e21_V_per_m2": -185, "asymmetry": 0.01, "Vzz_axis": "towards a neighbouring Pt", "isotope": "209Bi", "quadrupole_coupling_size_MHz": 1892, "highest_NQR_line_MHz": 315}, "Bi7": {"Vzz_1e21_V_per_m2": -183, "asymmetry": 0.0, "Vzz_axis": "towards a neighbouring Pt", "isotope": "209Bi", "quadrupole_coupling_size_MHz": 1869, "highest_NQR_line_MHz": 311}, "Bi8": {"Vzz_1e21_V_per_m2": -184, "asymmetry": 0.02, "Vzz_axis": "towards a neighbouring Pt", "isotope": "209Bi", "quadrupole_coupling_size_MHz": 1880, "highest_NQR_line_MHz": 313}, "Bi9": {"Vzz_1e21_V_per_m2": 44.1, "asymmetry": 0.9, "Vzz_axis": "at 78° to its shortest bond (to Bi)", "isotope": "209Bi", "quadrupole_coupling_size_MHz": 450, "highest_NQR_line_MHz": 69.9}, "Bi10": {"Vzz_1e21_V_per_m2": -185, "asymmetry": 0.01, "Vzz_axis": "towards a neighbouring Pt", "isotope": "209Bi", "quadrupole_coupling_size_MHz": 1887, "highest_NQR_line_MHz": 315}, "Bi11": {"Vzz_1e21_V_per_m2": -61.5, "asymmetry": 0.49, "Vzz_axis": "at 51° to its shortest bond (to Bi)", "isotope": "209Bi", "quadrupole_coupling_size_MHz": 628, "highest_NQR_line_MHz": 103}, "Bi12": {"Vzz_1e21_V_per_m2": -58.5, "asymmetry": 0.6, "Vzz_axis": "at 22° to its shortest bond (to Bi)", "isotope": "209Bi", "quadrupole_coupling_size_MHz": 597, "highest_NQR_line_MHz": 96.5}, "Pt": {"Vzz_1e21_V_per_m2": null}, "Cl1": {"Vzz_1e21_V_per_m2": -8.01, "asymmetry": 0.17, "isotope": "35Cl", "quadrupole_coupling_size_MHz": 15.8, "highest_NQR_line_MHz": 7.95}, "Cl2": {"Vzz_1e21_V_per_m2": -7.36, "asymmetry": 0.22, "isotope": "35Cl", "quadrupole_coupling_size_MHz": 14.5, "highest_NQR_line_MHz": 7.33}, "Cl3": {"Vzz_1e21_V_per_m2": -7.44, "asymmetry": 0.07, "isotope": "35Cl", "quadrupole_coupling_size_MHz": 14.7, "highest_NQR_line_MHz": 7.36}, "Cl4": {"Vzz_1e21_V_per_m2": -6.55, "asymmetry": 0.25, "isotope": "35Cl", "quadrupole_coupling_size_MHz": 12.9, "highest_NQR_line_MHz": 6.54}, "Cl5": {"Vzz_1e21_V_per_m2": -7.02, "asymmetry": 0.45, "isotope": "35Cl", "quadrupole_coupling_size_MHz": 13.9, "highest_NQR_line_MHz": 7.16}, "Cl6": {"Vzz_1e21_V_per_m2": -6.37, "asymmetry": 0.46, "isotope": "35Cl", "quadrupole_coupling_size_MHz": 12.6, "highest_NQR_line_MHz": 6.51}, "Cl7": {"Vzz_1e21_V_per_m2": -7.44, "asymmetry": 0.28, "isotope": "35Cl", "quadrupole_coupling_size_MHz": 14.7, "highest_NQR_line_MHz": 7.44}, "Cl8": {"Vzz_1e21_V_per_m2": -5.93, "asymmetry": 0.31, "isotope": "35Cl", "quadrupole_coupling_size_MHz": 11.7, "highest_NQR_line_MHz": 5.95}, "Cl9": {"Vzz_1e21_V_per_m2": -6.29, "asymmetry": 0.4, "isotope": "35Cl", "quadrupole_coupling_size_MHz": 12.4, "highest_NQR_line_MHz": 6.37}, "Cl10": {"Vzz_1e21_V_per_m2": -7.68, "asymmetry": 0.24, "isotope": "35Cl", "quadrupole_coupling_size_MHz": 15.2, "highest_NQR_line_MHz": 7.66}, "Cl11": {"Vzz_1e21_V_per_m2": -6.46, "asymmetry": 0.13, "isotope": "35Cl", "quadrupole_coupling_size_MHz": 12.8, "highest_NQR_line_MHz": 6.39}, "Cl12": {"Vzz_1e21_V_per_m2": -8.21, "asymmetry": 0.17, "isotope": "35Cl", "quadrupole_coupling_size_MHz": 16.2, "highest_NQR_line_MHz": 8.15}}}, "structure": {"cell": {"a": 9.016, "b": 9.128, "c": 9.172, "alpha": 89.19, "beta": 90.23, "gamma": 86.82}, "sites": [["Bi", "1a", 0, 0, 0], ["Bi", "1a", -0.0237, 0.2396, 0.7876], ["Bi", "1a", 0.1363, 0.5512, 0.2913], ["Bi", "1a", 0.1528, 0.942, 0.7045], ["Bi", "1a", 0.3907, 0.2096, 0.2078], ["Bi", "1a", 0.383, 0.5461, 0.9478], ["Bi", "1a", 0.48, 0.4512, 0.531], ["Bi", "1a", 0.4759, 0.7919, 0.2765], ["Bi", "1a", 0.7185, 0.0057, 0.8157], ["Bi", "1a", 0.7286, 0.4552, 0.184], ["Bi", "1a", 0.8783, 0.7596, 0.644], ["Bi", "1a", 0.8784, 0.0493, 0.508], ["Pt", "1a", 0.4325, 0.5013, 0.2393], ["Cl", "1a", 0.0934, 0.2548, 0.2825], ["Cl", "1a", 0.0801, 0.5757, 0.9908], ["Cl", "1a", 0.1791, 0.5073, 0.5909], ["Cl", "1a", 0.1738, 0.8532, 0.3223], ["Cl", "1a", 0.3507, 0.2536, 0.9007], ["Cl", "1a", 0.4183, 0.8525, 0.9839], ["Cl", "1a", 0.4563, 0.1485, 0.4975], ["Cl", "1a", 0.506, 0.7485, 0.582], ["Cl", "1a", 0.693, 0.1492, 0.1707], ["Cl", "1a", 0.6882, 0.4821, 0.8847], ["Cl", "1a", 0.7843, 0.43, 0.4843], ["Cl", "1a", 0.7734, 0.7498, 0.2035]], "relaxed_in": "r²SCAN+rVV10", "starting_structure": "a calculated one from the Materials Project"}, "ground_state": {"method": "r²SCAN+rVV10", "program": "dft", "energy_above_hull_meV_per_atom": 23, "magnetic_order": "none"}, "notes_on_the_results": {"notes": ["In 10²¹ V/m², Vzz comes out as −1.46 (asymmetry 0.47) at Pt. That isn't given as a value, since it's what is left of large parts that cancel, on which our codes have disagreed.", "By Löwdin's projections, Bi3's p orbital along the axis of Vzz holds 1.27 electrons, and the two across it 0.56 each on average; Bi5's p orbital along the axis of Vzz holds 1.28 electrons, and the two across it 0.56 each on average; Bi6's p orbital along the axis of Vzz holds 1.28 electrons, and the two across it 0.56 each on average. These counts move charge from anions to cations, so they compare only between sites with like neighbours, and to about 0.03 electron. In our tests such counts followed large changes of a gradient, but not always those of about 10%.", "Where the asymmetry is near 1, Vzz's sign and axis say little.", "The remaining notes are on the crystal's structure and ground state.", "The crystal's relaxation moved far from the starting structure.", "The ground state's band edges weren't searched for again with spin–orbit coupling, so its gap with that may be too wide."]}, "run_times": {"this_property": ["r²SCAN+rVV10 single point with electric field gradients (25 atoms, 48 k-points, 800 eV cutoff): 3.0 min on 16 vCPUs (Intel Xeon).", "r²SCAN+rVV10 single point (25 atoms, 48 k-points): 83 s on 16 vCPUs (Intel Xeon).", "Together these used 70 vCPU-minutes."]}}